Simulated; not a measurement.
{"formula": "Sr(NO3)2", "space_group": "Pa-3", "property": "effective masses", "method": {"name": "r²SCAN without spin–orbit coupling or phonons, as the bare bands' conductivity masses, averaged over each edge's carriers at 300 K", "program": "The DFT code and BoltzTraP2 26.3.1"}, "notes": ["The distance to the next band is the least at one k-point, among the states within 0.1 eV of the edge.", "The remaining notes are on the crystal's structure and ground state.", "The gap in r²SCAN is typically 20 to 30% too narrow, by our tests."], "caution": "Some of these results are doubtful; see the notes after them.", "values": {"electron_mass_mₑ": 19, "electron_density_of_states_mass_mₑ": 24, "effective_density_of_conduction_states_at_300_K_per_cm3": 3e+21, "conduction_bottom_at": "Γ", "distance_to_the_next_conduction_band_eV": 0.0, "hole_mass_mₑ": 11, "hole_density_of_states_mass_mₑ": 18, "effective_density_of_valence_states_at_300_K_per_cm3": 2e+21, "valence_top_at": "Γ", "distance_to_the_next_valence_band_eV": 0.0}, "structure": {"cell": {"a": 7.767}, "sites": [["Sr", "4a", 0, 0, 0], ["N", "8c", 0.3412, 0.3412, 0.3412], ["O", "24d", 0.0273, 0.7296, 0.7806]], "relaxed_in": "r²SCAN", "starting_structure": "a measured one from the Crystallography Open Database"}, "ground_state": {"method": "r²SCAN", "program": "dft", "energy_above_hull_meV_per_atom": 0, "magnetic_order": "none"}, "notes_on_the_results": {"notes": ["Three bands meet at the conduction bottom.", "Three bands meet at the valence top."], "on_the_method": {"known_error": "We have no test on bands as narrow as its electrons' and holes', whose masses depend strongly on the functional, and whose real carriers often hop as small polarons."}}, "run_times": {"this_property": ["r²SCAN single point with band energies, 5 runs (36 atoms, 3×3×3 k-mesh): from 8 s (bands at 12 k-points) to 38 s (bands at 320 k-points) on 16 vCPUs (AMD EPYC), summing to 1.9 min.", "BoltzTraP2, band interpolation and Boltzmann transport (36 atoms, 16 bands, 129 irreducible k-points): 4 s on 4 vCPUs (AMD EPYC).", "Together these used 31 vCPU-minutes."]}}